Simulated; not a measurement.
{"formula": "HgTe", "space_group": "Fm-3m", "property": "electron–phonon coupling and superconductivity", "method": {"name": "An attempt at harmonic phonons and their coupling to the electrons by linear response in r²SCAN, without spin–orbit coupling", "program": "dft", "known_error": "In our tests, several metals that have been made had an imaginary phonon in PBEsol, and of the 48 that didn't, three had one in r²SCAN."}, "notes": ["The second relaxation and the linear response have no dispersion forces.", "The remaining notes are on the crystal's structure and ground state.", "A real form can lie above another if it is made at high pressure or temperature. DFT can also misrank two forms, as r²SCAN puts rutile above anatase, and hcp Co above bcc."], "values": {"electron_phonon_coupling_lambda": null, "superconducting_temperature_K": null}, "structure": {"cell": {"a": 6.045}, "sites": [["Hg", "4a", 0, 0, 0], ["Te", "4b", 0.5, 0.5, 0.5]], "relaxed_in": "r²SCAN+rVV10", "starting_structure": "a calculated one from the Materials Project"}, "ground_state": {"method": "r²SCAN+rVV10", "program": "dft", "energy_above_hull_meV_per_atom": 94, "magnetic_order": "none"}, "notes_on_the_results": {"notes": ["No value is given. In r²SCAN it has an imaginary harmonic phonon, of 4.4i meV at q = (0.33, 0.33, 0.33) in the reciprocal axes of the cell that is given. The crystal may distort, or be held by its atoms' own motion, or the functional may be wrong. A mode this small can also come from too few k-points. Over the two modes of that frequency, Te has 98% of the atoms' mean square displacement. Of the mean square motion between Te and its nearest neighbours (Hg), 33% is along the bonds and the rest across them. The run stops at the first phonon past about 2.5i meV, so any that it hadn't reached may be more strongly imaginary. For the linear response, the crystal was first relaxed again in r²SCAN, where its volume is 2.3% larger. Spin–orbit coupling is left out, which may matter with Hg.", "The remaining notes are on the crystal's structure and ground state.", "The crystal lies 94 meV per atom above another structure of this formula, a measured one (COD 1537778) in space group F-43m."]}, "run_times": {"this_property": ["r²SCAN single point (2 atoms, 6×6×6 k-mesh): 5 s on 4 vCPUs (AMD EPYC).", "r²SCAN relaxation, 2 runs (2 atoms): 9 s (12×12×12 k-mesh, 5 steps) and 9 s (16×16×16 k-mesh, 3 steps) on 4 vCPUs (AMD EPYC).", "r²SCAN DFPT electron–phonon coupling with its ground state, Boltzmann resistivity and Eliashberg equations, stopped early after an imaginary phonon (2 atoms, 9×9×9 k-mesh, 3×3×3 q-mesh): 68 s on 16 vCPUs (AMD EPYC).", "Together these used 20 vCPU-minutes."]}}